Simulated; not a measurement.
{"formula": "MgZn7Se8", "space_group": "F-43m", "property": "a dopant's or impurity's charge states, levels and formation energy", "of": {"defect": "Cu on Mg's site"}, "series": ["Guests on Mg's site in MgZn7Se8 (F-43m)", "Cu on Mg's site in different crystals"], "results": {"r²SCAN": {"method": {"name": "r²SCAN supercell at one k-point, searched from several starting structures in PBEsol, corrected for its size, and set against HSE06's band edges, with the energies of the states that are stable or nearly so from a larger supercell of 128 atoms", "program": "VASP 6.6.1 for the supercells and the alignment of the band edges, and our DFT code for the host's permittivities, gap in HSE06 and competing phases, with our own scripts for the search, the relaxations and the size correction", "known_error": "As it's run here, against 45 measured levels of 3d metals on a site (19 in Si or Ge), this method was 0.21 eV off on average, or 17% of the gap (101% at worst), and mostly too high, where guessing mid-gap is 24% off. Any that it didn't find in the gap (8) count as at its edge. That missed our pass mark, since it often mistook the change from one guest to another. As it's run here, 30 levels of 3d metals were 0.19 eV from measured ones on average, or 22% of their mean depth, and mostly too high. Any that it didn't find in the gap (1) count as at its edge. The tests of the method as it's run here weren't blind: the calculation, and our rules for which values count, were refined after results on those cases had been seen, though nothing was fitted to them. With earlier builds and no larger supercell, a blind test passed our mark on 28 levels of Ti to Cu, nearly all in tetrahedral semiconductors, whose depths were 0.18 eV from measured ones on average (21% of the mean depth), though both in gaps of over 3.5 eV were 0.8 eV too high. Localised holes have come out as much as 0.8 eV too deep, which for Zn in Ga₂O₃ was 108% of the measured depth. Formation energies were checked only for 8 interstitial 3d metals in Si, and were 0.43 eV (16%) from measured ones on average, and mostly too low.", "formation_energies": "They are VASP's, all raised by 0.02 eV, which is our DFT code's difference from it on single points at a charge of −1, each with its own elements. That is because VASP's PAW files here are lighter."}, "values": {"host_band_gap_in_HSE06_eV": 2.5, "stable_charges": [0, -1], "further_charges_may_be_stable": true, "transition_levels": [{"charges": "0/-1", "rests_on": "the carrier's orbital in the distorted cell without it, which avoids self-interaction", "above_valence_band_eV": 1.28, "below_conduction_band_eV": 1.22, "kind": "hole localised at the defect"}], "formation_energy_with_fermi_level_at_valence_band_top_eV": {"0": 0.15, "-1": 1.43}, "formation_energy_with_fermi_level_in_mid_gap_eV": 0.15, "growth_for_these_energies": {"favours_the_defect": "most", "chemical_potentials_from_elements_at_0_K_eV": {"Cu": -0.15, "Mg": -2.69}, "in_equilibrium_with": ["the phases into which the crystal would decompose, in its place", "solid CuSe from our own calculations", "solid MgSe from the Materials Project"]}, "unpaired_electrons": {"0": 1, "-1": 0}, "capture_of_a_carrier": {"charge_before": 0, "captures": "electron", "zero_phonon_line_eV": 1.22, "relaxation_energy_eV": 0.19, "mean_phonon_energy_meV": 23, "huang_rhys_factor": 8.2, "classical_barrier_to_nonradiative_capture_eV": 1.41, "emission_peak_if_radiative_eV": 1.03, "emission_width_at_300_K_eV": 0.24}}, "bader_charges": {"method": "Bader's partition of r²SCAN's density in our DFT code, on VASP's structures and spins, in units of e. They are usually much smaller than formal charges.", "by_the_cell's_charge": {"−1": {"guest": 0.4, "atom_that_it_replaces": 1.64, "nearest_neighbours": [{"element": "Se", "count": 4, "mean_charge": -0.82, "in_the_perfect_crystal": -1.04}]}}}, "second_code": {"method": "Our DFT code repeated the stable states in r²SCAN as single points on VASP's structures and spins, with its own PAW files and its own energies of the elements. It then searched each for a lower electronic state, with the spin free and the atoms held. The structures, the band edges, any change in a larger supercell and any hydrogen-like estimate are taken from the first calculation, so those aren't checked. For a localised carrier only the closed shell at its structure was repeated, since its energy is taken from that.", "levels_above_valence_band": {"(0/−1)": {"VASP_eV": 1.28, "dft_eV": 1.28, "difference_as_percent_of_the_gap": 0.2}}, "formation_energy_from_the_elements_in_mid_gap": {"VASP_eV": 2.67, "dft_eV": 2.69, "difference_as_percent": 0.7}, "search_by_charge": {"−1": "It found no state more than 0.05 eV lower."}}}, "HSE06": {"method": {"name": "HSE06 supercell at one k-point, with the atoms relaxed from where r²SCAN left them after a search in PBEsol, and corrected for its size, with r²SCAN's changes of energy in a larger supercell of 128 atoms", "program": "Our DFT code, after the semilocal runs in VASP 6.6.1, with our own scripts for the search, the relaxations and the size correction", "known_error": "As it's run here, against 45 measured levels of 3d metals on a site (19 in Si or Ge), this method was 0.18 eV off on average, or 16% of the gap (101% at worst), where guessing mid-gap is 24% off. Any that it didn't find in the gap (7) count as at its edge. That missed our pass mark, since it often mistook the change from one guest to another. As it's run here, 30 levels of 3d metals were 0.18 eV from measured ones on average, or 21% of their mean depth. Any that it didn't find in the gap (5) count as at its edge. The tests of the method as it's run here weren't blind: the calculation, and our rules for which values count, were refined after results on those cases had been seen, though nothing was fitted to them. It usually binds a localised hole less deeply than the study in r²SCAN does."}, "values": {"host_band_gap_eV": 2.5, "stable_charges": [0, -1], "further_charges_may_be_stable": true, "transition_levels": [{"charges": "0/-1", "above_valence_band_eV": 0.86, "below_conduction_band_eV": 1.63}], "capture_of_a_carrier": {"charge_before": 0, "captures": "electron", "zero_phonon_line_eV": 1.63, "relaxation_energy_eV": 0.21, "mean_phonon_energy_meV": 24, "huang_rhys_factor": 8.7, "classical_barrier_to_nonradiative_capture_eV": 2.42, "emission_peak_if_radiative_eV": 1.42, "emission_width_at_300_K_eV": 0.25}}}, "DD-RSH-CAM": {"method": {"name": "DD-RSH-CAM supercell at one k-point, with the atoms relaxed from where r²SCAN left them after a search in PBEsol, and corrected for its size, with r²SCAN's changes of energy in a larger supercell of 128 atoms", "program": "Our DFT code, after the semilocal runs in VASP 6.6.1, with our own scripts for the search, the relaxations and the size correction", "known_error": "As it's run here, against 42 measured levels of 3d metals on a site (19 in Si or Ge), this method was 0.23 eV off on average, or 19% of the gap (89% at worst), where guessing mid-gap is 24% off. Any that it didn't find in the gap (7) count as at its edge. That missed our pass mark, since it often mistook the change from one guest to another. It gave no value for 3 more. As it's run here, 27 levels of 3d metals were 0.44 eV from measured ones on average, or 51% of their mean depth. We count that as a miss. Any that it didn't find in the gap (7) count as at its edge. It gave no value for 3 more, which may be the harder ones. The tests of the method as it's run here weren't blind: the calculation, and our rules for which values count, were refined after results on those cases had been seen, though nothing was fitted to them. Localised holes have come out over 1 eV too deep, which for Li in MgO is over 150% of the measured depth."}, "values": {"host_band_gap_eV": 3.2, "stable_charges": [0, -1], "further_charges_may_be_stable": true, "transition_levels": [{"charges": "0/-1", "above_valence_band_eV": 1.9, "below_conduction_band_eV": 1.3}], "capture_of_a_carrier": {"charge_before": 0, "captures": "electron", "zero_phonon_line_eV": 1.3, "relaxation_energy_eV": 0.2, "mean_phonon_energy_meV": 25, "huang_rhys_factor": 7.9, "classical_barrier_to_nonradiative_capture_eV": 1.54, "emission_peak_if_radiative_eV": 1.1, "emission_width_at_300_K_eV": 0.25}}}}, "agreement": "The functionals r²SCAN, HSE06 and DD-RSH-CAM agree that this defect can turn negative (an acceptor level), and that it is stable at a charge of 0 and −1. A level counts here however deep it is, and needn't dope the crystal. Further charges may be stable in each. The one level that can be compared is (0/−1): r²SCAN, HSE06 and DD-RSH-CAM put it 51%, 34% and 59% of the way up their gaps, and differ by 25% of the gap. These results aren't independent: the hybrids start from r²SCAN's structures and spins, or from each other's, and try no other charge, and r²SCAN takes HSE06's band edges.", "formation_energy_from_the_elements_in_mid_gap": {"about": "The guest comes from its element at 0 K, and any atom that it replaces returns to its own, so no compound limits their chemical potentials. The Fermi level is in the middle of HSE06's gap, and each method has its own lowest charge there. The elements have r²SCAN's structures and magnetic orders in each method, but for weak moments and moves worth under 0.05 eV, and any change that r²SCAN found in a larger supercell is added in each. Unless it's noted otherwise, the r²SCAN and rev-vdW-DF2 values are VASP's, shifted by our DFT code's difference from it on single points in r²SCAN. The HSE06 value comes from the same code and supercells as its levels, with no dispersion forces. The rev-vdW-DF2 value comes from single points in VASP on r²SCAN's structures and spins, at each charge within 0.5 eV of the lowest in r²SCAN. HSE06's and rev-vdW-DF2's formation energies haven't been checked against measurements. The charge in mid-gap is 0 in r²SCAN, −1 in HSE06.", "r²SCAN": {"program": "VASP, shifted towards our DFT code", "charge": 0, "energy_eV": 2.69}, "HSE06": {"program": "our DFT code", "charge": -1, "energy_eV": 2.4, "by_charge_with_fermi_level_at_valence_band_top_eV": {"0": 2.79, "−1": 3.65}}, "rev-vdW-DF2": {"no_value": "In r²SCAN the state in mid-gap has a localised carrier that this functional isn't expected to hold, so it wasn't run."}, "agreement": {"on_the_sign": "they agree", "spread_eV": 0.29, "spread_as_percent_of_the_mean_size": 11}}, "explaining_quantities": {"about": "These are for the first supercell, and the charges that came out stable, except those whose energy is only an estimate. Each functional relaxes from the last one's structure, and stops once it's predicted to gain under 8 meV more (16 in r²SCAN, after its first step), so distances may be a few hundredths of an Å off its own minimum, or still the last one's. One k-point can split bonds that should be equal, by as much as 6% for a soft centre in a narrow gap, and so a splitting of that size doesn't show a real distortion. A guest's move off its site may be false too. Orbitals are Kohn–Sham ones at the supercell's one k-point, which misses the band edges, and count from that functional's own valence-band top with no correction for the cell's charge, so they aren't transition levels. The nearest atoms needn't all be bonded.", "host_band_edges_on_r²SCAN's_structure_with_the_mean_potentials_aligned": {"r²SCAN": {"valence_band_top_eV": 0.0, "conduction_band_bottom_eV": 1.95}, "HSE06": {"valence_band_top_eV": -0.34, "conduction_band_bottom_eV": 2.16}}, "host_static_permittivity_in_r²SCAN_principal_values": [9.2, 9.2, 9.2], "r²SCAN": {"moments_and_shares": "within VASP's atomic spheres", "nearest_atoms_of_the_replaced_atom_Å": {"Se": [2.52, 2.52, 2.52, 2.52]}, "by_charge": {"0": {"nearest_atoms_Å": {"Se": [2.41, 2.42, 2.42, 2.45]}, "guest_off_its_site_Å": 0.03, "largest_move_of_a_host_atom_Å": 0.13, "percent_of_the_trapped_carrier_on_the_guest": 69}, "-1": {"nearest_atoms_Å": {"Se": [2.4, 2.41, 2.41, 2.41]}, "guest_off_its_site_Å": 0.01, "largest_move_of_a_host_atom_Å": 0.12, "the_cell's_moment_μB": 0, "highest_filled_orbital": {"eV": 0.75, "percent_on_the_guest": 66}, "lowest_empty_orbital": {"eV": 2.83, "percent_on_the_guest": 0}}}}, "HSE06": {"moments_and_shares": "Hirshfeld's and Voronoi's, in our DFT code", "nearest_atoms_of_the_replaced_atom_Å": {"Se": [2.52, 2.52, 2.52, 2.52]}, "by_charge": {"0": {"nearest_atoms_Å": {"Se": [2.39, 2.41, 2.41, 2.43]}, "guest_off_its_site_Å": 0.03, "largest_move_of_a_host_atom_Å": 0.17, "the_cell's_moment_μB": 1, "moment_on_the_guest_μB": 0.46, "highest_filled_orbital": {"eV": -0.03, "percent_on_the_guest": 5}, "lowest_empty_orbital": {"eV": 0.91, "percent_on_the_guest": 44}}, "-1": {"nearest_atoms_Å": {"Se": [2.41, 2.42, 2.42, 2.42]}, "guest_off_its_site_Å": 0.01, "largest_move_of_a_host_atom_Å": 0.11, "the_cell's_moment_μB": 0, "highest_filled_orbital": {"eV": 0.42, "percent_on_the_guest": 34}, "lowest_empty_orbital": {"eV": 3.42, "percent_on_the_guest": 1}}}}, "DD-RSH-CAM": {"moments_and_shares": "Hirshfeld's and Voronoi's, in our DFT code", "nearest_atoms_of_the_replaced_atom_Å": {"Se": [2.51, 2.51, 2.51, 2.51]}, "by_charge": {"0": {"nearest_atoms_Å": {"Se": [2.42, 2.45, 2.45, 2.47]}, "guest_off_its_site_Å": 0.01, "largest_move_of_a_host_atom_Å": 0.1, "the_cell's_moment_μB": 1, "moment_on_the_guest_μB": 0.9, "highest_filled_orbital": {"eV": -0.11, "percent_on_the_guest": 1}, "lowest_empty_orbital": {"eV": 3.69, "percent_on_the_guest": 74}}, "-1": {"nearest_atoms_Å": {"Se": [2.43, 2.44, 2.44, 2.44]}, "guest_off_its_site_Å": 0.01, "largest_move_of_a_host_atom_Å": 0.07, "the_cell's_moment_μB": 0, "highest_filled_orbital": {"eV": 0.24, "percent_on_the_guest": 17}, "lowest_empty_orbital": {"eV": 4.12, "percent_on_the_guest": 1}}}}}, "structure": {"host": {"relaxed_in": "r²SCAN", "relaxed_by": "our DFT code", "cell": {"a": 11.404}, "sites": [["Mg", "4a", 0, 0, 0], ["Zn", "4b", 0.5, 0.5, 0.5], ["Zn", "24g", 0.0001, 0.25, 0.25], ["Se", "16e", 0.128, 0.128, 0.128], ["Se", "16e", 0.6251, 0.6251, 0.6251]], "starting_structure": "an ordered model of a disordered alloy, made by putting other elements into a structure from the Materials Project or the Crystallography Open Database and relaxing it with the learned potential PET-OMat"}, "defect_in_r²SCAN": {"supercell_vectors_Å": [[0.0, 11.404, 0.0], [-11.404, 0.0, 0.0], [0.0, 0.0, 11.404]], "the_16_nearest_atoms_from_the_guest_by_charge_Å": {"0": [["Se", 1.39, 1.39, 1.4], ["Se", 1.44, -1.41, -1.34], ["Se", -1.41, 1.44, -1.34], ["Se", -1.4, -1.4, 1.44], ["Zn", -2.82, 0.01, -2.78], ["Zn", 0.01, -2.82, -2.77], ["Zn", -0.01, 2.83, -2.78], ["Zn", 2.83, -0.02, -2.78], ["Zn", -0.03, 2.82, 2.84], ["Zn", 2.83, -0.03, 2.84], ["Zn", -2.83, -2.84, 0.06], ["Zn", 2.84, 2.83, 0.01], ["Zn", -2.83, -0.03, 2.86], ["Zn", -0.02, -2.83, 2.86], ["Zn", -2.86, 2.85, 0.04], ["Zn", 2.85, -2.86, 0.04]], "-1": [["Se", -1.39, -1.39, 1.39], ["Se", 1.39, 1.39, 1.39], ["Se", 1.39, -1.39, -1.39], ["Se", -1.39, 1.39, -1.39], ["Zn", -0.03, -2.81, 2.8], ["Zn", -2.81, -0.03, 2.8], ["Zn", -2.8, -2.81, 0.03], ["Zn", 0.03, 2.81, 2.81], ["Zn", 2.81, 0.03, 2.81], ["Zn", 2.81, 2.81, 0.03], ["Zn", 0.03, -2.81, -2.81], ["Zn", -0.03, 2.81, -2.81], ["Zn", -2.81, 0.03, -2.81], ["Zn", -2.81, 2.81, -0.03], ["Zn", 2.81, -2.81, -0.03], ["Zn", 2.81, -0.03, -2.81]]}}}, "notes": {"on all the methods": ["Charges from +3 to −3 were calculated, in a supercell of 64 atoms whose images lie 11.4 Å apart. There, at one mean-value k-point, away from Γ, VASP relaxed 30 defect structures with PBEsol, and then, with r²SCAN, the best at each charge that the defect held. A relaxation stops, often at its first step in the second functional, once it is predicted to gain under 4 meV more in the first or 8 meV in the second (16 after its first step), and that gain is counted. One that runs out of steps may have up to 50 meV left. The size correction (after Kumagai and Oba) uses a static permittivity of 9.2. Of the structures in PBEsol, 8 began from random distortions, at charges of 0 and −1. Where PBEsol left other forms near the best there, the lowest few were relaxed in r²SCAN too. That stage found no clearly lower state that is counted.", "Only the nearest neighbours are listed, so longer bonds may be left out.", "Every value leaves out spin–orbit coupling, which in r²SCAN narrows the host's gap by 0.12 eV (6%).", "The host was relaxed with its symmetry kept. On a coarser k-mesh that both codes took, VASP's gap with the supercell's PAW files differs from our DFT code's in HSE06 by −0.019 eV (−0.7%), and in DD-RSH-CAM by −0.023 eV (−0.7%).", "DD-RSH-CAM's share of exact exchange comes from the electronic permittivity in r²SCAN, and wasn't made self-consistent. Fitted to the screening in the random-phase approximation on r²SCAN's bands, its inverse range is 1.22 Å⁻¹.", "The search can still miss a lower structure. In 91 settled defects of a random sample, twelve further random starting structures at each charge that they held lowered the least energy at some Fermi level by over 0.1 eV in 11, in r²SCAN's first supercell. The median of those falls was 0.4 eV (17% of the gap), and the largest 1.9 eV. Counting unstable charges too, 27 of 424 states fell by over 0.1 eV. This record's values include no such further random structures.", "To scale any error here, 0.1 eV is 4% of this crystal's gap in HSE06. The tests and other runs of ours that the methods' notes cite mostly used earlier builds of the programs."], "on r²SCAN": ["Aligned by the mean electrostatic potential, HSE06's valence-band top lies 0.34 eV below r²SCAN's, and its conduction-band bottom 0.20 eV above r²SCAN's, whose gap is 1.95 eV with the supercell's settings. Unless it is said below, a deep level stays put while those edges move, so its depth changes by that edge's shift.", "With r²SCAN, VASP also relaxed the states that are stable or nearly so in a larger supercell, of 128 atoms whose images lie 16.1 Å apart, and corrected them likewise. That changed their energies by +0.02 eV at 0, −0.02 eV at 0 with the hole trapped and +0.03 eV at −1. The results include those changes, while the structures and the relaxation that follows a capture are the first cell's. Any other charge takes the change of the nearest one that was repeated without a trapped carrier. Counting from the valence-band top, the first cell alone gave (0/−1) at 1.23 eV.", "At the level (0/−1) the hole is localised on a single Cu (one with 4 Se neighbours). Its energy is taken from the orbital that it empties, in the distorted cell with that orbital filled, since r²SCAN would spread it out, and moves with the valence-band top from r²SCAN to HSE06. It isn't known whether the defect can turn positive, since no starting structure put a second hole into the first one's distortion.", "At a charge of −1, it has 4 Se at 2.41 Å, where Mg had 4 Se at 2.53 Å. At a charge of 0 the defect has the localised hole. 69% of its orbital is on one Cu, with 10% on one Se nearby. The Cu's 4 bonds to Se, of 2.41 Å, lengthen by between 0.00 and 0.05 Å.", "These energies put the crystal 8 meV per atom above its competing phases of other formulas, which is within the functional's error, so it is taken as level with them, which narrows the chemical potentials' range or fixes them.", "At a charge of 0 the defect can capture an electron from the conduction-band bottom, which frees 1.22 eV. The atoms then move, by 2.1 amu^½ Å in mass-weighted distance, and give 0.19 eV to phonons, so the emission peaks at 1.03 eV. Of that relaxation, 0.09 eV is the correction for the cell's size, mostly for the ions' polarisation beyond it. The motion and its forces are only those within the cell. By the forces that set off that motion, the phonons' mean energy is 23 meV, and so the Huang–Rhys factor is 8.2. That makes the band 0.15 eV wide at half its height in the cold, and 0.24 eV at 300 K. The two states' parabolas cross 1.4 eV up, which is the classical barrier to capture without light. Any error in HSE06's gap passes into these energies. Stiff modes rule the phonons' mean energy, so the Huang–Rhys factor is a lower bound. This isn't the light of a transition within Cu's own d or f shells, which wasn't calculated. In our tests of an earlier version of this method in GaN, emission peaks were 0.15 to 0.9 eV too low, or 4 to 26% of its gap.", "Where Cu has a partly filled d or f shell, its levels are less sure, since r²SCAN misplaces such a shell.", "With the Fermi level less than 1.07 eV below the conduction-band bottom its energy is below zero, so it would form until it had pushed the Fermi level back.", "HSE06 often makes so wide a gap too narrow, by a few tenths of an eV or, in the widest, by over 2 eV, so levels may lie further from one edge or both than is given, and one just inside the true gap may be missed. The edges' error also passes into the formation energies of charged states, and of those with a shallow or localised carrier.", "The chemical potentials rest on energies at 0 K in r²SCAN, by our DFT code, of the elements, the host and any competing phases, each relaxed within its symmetry and searched for lower magnetic states in small cells. Those phases were picked from lists of known and predicted crystals by earlier calculations and learned potentials' estimates, so one may have been missed. Unmeasured cells that seem to be only the host with a little of the guest weren't counted.", "The formation energy depends only on the difference between the two chemical potentials, and other pairs may give the same."], "on HSE06": ["Our DFT code then relaxed the perfect cell and six of the defect's structures in HSE06, on the same lattice. The perfect cell's atoms hardly moved. The valence-band top and the gap of 2.50 eV are HSE06's by our DFT code for the crystal's own cell, whose atoms were relaxed likewise, but on a k-mesh and with its symmetry kept. That hardly changed the gap.", "At each structure's end our DFT code searched for a lower electronic state, with the net spin free. The atoms were held in that search, so it can miss a state that is lower only once they have moved. For the states that count it found none more than 0.03 eV lower.", "With r²SCAN, VASP also relaxed the states that are stable or nearly so in a larger supercell, of 128 atoms whose images lie 16.1 Å apart, and corrected them likewise. That changed their energies by −0.02 eV at 0 and +0.03 eV at −1. HSE06 wasn't run in that cell, and its energies at those charges are given the same changes. Any other charge takes the change of the nearest one that was repeated without a trapped carrier. Where its own hole is spread and not trapped, that state takes the change of the one without it.", "As the Fermi level rises through the gap, the defect's charge goes from 0 to −1. (0/−1) lies 0.86 eV above the valence-band top and 1.63 eV below the conduction-band bottom. No positive state was found to be stable in the gap (but no starting structure put a second hole into the first one's distortion).", "Counting from the valence-band top, the study from r²SCAN's energies, in the same gap, has (0/−1) at 1.28 eV. That study's energy at a charge of 0 isn't plain r²SCAN's, whose self-interaction tends to spread a carrier. The trapped hole's energy is taken from its orbital, as calculated in the same structure without that carrier.", "At a charge of −1, it has 4 Se at 2.42 Å, where Mg had 4 Se at 2.53 Å. At a charge of 0, with one unpaired electron and 46% of the atoms' spin on one Cu, it has 4 Se at 2.39 to 2.43 Å, where Mg had 4 Se at 2.53 Å.", "In HSE06 some of the charge is in a band at a charge of +2, so that state is left out.", "The defect's own relaxation in HSE06 gained 0.02 eV at +1, 0.01 eV at 0 and 0.01 eV at −1. With self-interaction taken out, the study in r²SCAN traps a hole 1.28 eV from the valence-band top, at a charge of 0. Methods can differ by half an eV or more on such a carrier, even on one structure.", "At a charge of 0 the defect can capture an electron from the conduction-band bottom, which frees 1.63 eV. The atoms then move, by 2.1 amu^½ Å in mass-weighted distance, and give 0.21 eV to phonons, so the emission peaks at 1.42 eV. Of that relaxation, 0.08 eV is the correction for the cell's size, mostly for the ions' polarisation beyond it. The motion and its forces are only those within the cell. By the forces that set off that motion, the phonons' mean energy is 24 meV, and so the Huang–Rhys factor is 8.7. That makes the band 0.17 eV wide at half its height in the cold, and 0.25 eV at 300 K. The two states' parabolas cross 2.4 eV up, which is the classical barrier to capture without light. Any error in HSE06's gap passes into these energies. Stiff modes rule the phonons' mean energy, so the Huang–Rhys factor is a lower bound. This isn't the light of a transition within Cu's own d or f shells, which wasn't calculated. This hybrid's light, as it's calculated here, wasn't checked against measurement.", "Where Cu has a partly filled d or f shell, its levels are less sure, since its starting structures and spins come from semilocal functionals, and a hybrid too can misplace such a shell.", "These further numbers aren't settled. A state at a charge of +3 isn't counted, since a carrier is held only weakly or loosely, and a distortion that wasn't calculated might trap it. If it is counted, then by HSE06's own states, at +3, +2, +1, 0 and −1, the uncounted state at a charge of +3 misses being stable by 0.95 eV. The energy of so spread a hole depends on the cell. At its one k-point, the perfect crystal's highest filled level lies 0.13 eV below the valence-band top, and the hole gains up to 0.09 eV by exchange with itself.", "HSE06 often makes so wide a gap too narrow, by a few tenths of an eV or, in the widest, by over 2 eV, so levels may lie further from one edge or both than is given, and one just inside the true gap may be missed."], "on DD-RSH-CAM": ["Our DFT code then relaxed the perfect cell and six of the defect's structures in DD-RSH-CAM, on the same lattice. The perfect cell's atoms moved by up to 0.01 Å, which gained 0.02 eV, and the defect's structures were given the same moves beforehand. The valence-band top and the gap of 3.20 eV are DD-RSH-CAM's by our DFT code for the crystal's own cell, whose atoms were relaxed likewise, but on a k-mesh and with its symmetry kept. That hardly changed the gap. DD-RSH-CAM's share of exact exchange falls from 100% at short range to 16% at long range, which is the inverse of the crystal's electronic permittivity, and is half way between at 0.4 Å.", "At each structure's end our DFT code searched for a lower electronic state, with the net spin free. The atoms were held in that search, so it can miss a state that is lower only once they have moved. For the states that count it found none more than 0.03 eV lower.", "With r²SCAN, VASP also relaxed the states that are stable or nearly so in a larger supercell, of 128 atoms whose images lie 16.1 Å apart, and corrected them likewise. That changed their energies by −0.02 eV at 0 and +0.03 eV at −1. DD-RSH-CAM wasn't run in that cell, and its energies at those charges are given the same changes. Any other charge takes the change of the nearest one that was repeated without a trapped carrier. Where its own hole is spread and not trapped, that state takes the change of the one without it.", "As the Fermi level rises through the gap, the defect's charge goes from 0 to −1. (0/−1) lies 1.90 eV above the valence-band top and 1.30 eV below the conduction-band bottom. No positive state was found to be stable in the gap (but no starting structure put a second hole into the first one's distortion).", "Counting from the valence-band top, the study from r²SCAN's energies, in HSE06's gap of 2.5 eV, has (0/−1) at 1.28 eV. That puts (0/−1) 1.22 eV below HSE06's conduction-band bottom. That study's energy at a charge of 0 isn't plain r²SCAN's, whose self-interaction tends to spread a carrier. The trapped hole's energy is taken from its orbital, as calculated in the same structure without that carrier.", "At a charge of −1, it has 4 Se at 2.44 Å, where Mg had 4 Se at 2.52 Å. At a charge of 0, with one unpaired electron and 90% of the atoms' spin on one Cu, it has 4 Se at 2.42 to 2.47 Å, where Mg had 4 Se at 2.52 Å.", "In DD-RSH-CAM some of the charge is in a band at a charge of +2 and +1, so those are left out.", "The defect's own relaxation in DD-RSH-CAM gained 0.06 eV at 0 and 0.03 eV at −1. With self-interaction taken out, the study in r²SCAN traps a hole 1.28 eV from the valence-band top, at a charge of 0. Methods can differ by half an eV or more on such a carrier, even on one structure.", "At a charge of 0 the defect can capture an electron from the conduction-band bottom, which frees 1.30 eV. The atoms then move, by 1.6 amu^½ Å in mass-weighted distance, and give 0.20 eV to phonons, so the emission peaks at 1.10 eV. Of that relaxation, 0.08 eV is the correction for the cell's size, mostly for the ions' polarisation beyond it. The motion and its forces are only those within the cell. By the forces that set off that motion, the phonons' mean energy is 25 meV, and so the Huang–Rhys factor is 7.9. That makes the band 0.17 eV wide at half its height in the cold, and 0.25 eV at 300 K. The two states' parabolas cross 1.5 eV up, which is the classical barrier to capture without light. Any error in DD-RSH-CAM's gap passes into these energies. Stiff modes rule the phonons' mean energy, so the Huang–Rhys factor is a lower bound. This isn't the light of a transition within Cu's own d or f shells, which wasn't calculated. This hybrid's light, as it's calculated here, wasn't checked against measurement.", "Where Cu has a partly filled d or f shell, its levels are less sure, since its starting structures and spins come from semilocal functionals, and a hybrid too can misplace such a shell.", "These further numbers aren't settled. A state at a charge of +1 isn't counted, since some of the charge is in a band. A state at a charge of +3 isn't counted, since a carrier is held only weakly or loosely, and a distortion that wasn't calculated might trap it. If they are counted, then by DD-RSH-CAM's own states, at +3, +2, +1, 0 and −1, (+1/0) lies 0.03 eV above the valence-band top, and the uncounted state at a charge of +3 misses being stable by 1.48 eV. The energy of so spread a hole depends on the cell. At its one k-point, the perfect crystal's highest filled level lies 0.13 eV below the valence-band top, and the hole gains up to 0.26 eV by exchange with itself."]}, "run_times": ["HSE06 single point, with a search for lower states, in our DFT code, 2 runs (64 atoms): 164 to 500 s each on 8 vCPUs (Intel Xeon).", "HSE06 relaxation, with a search for lower states, in our DFT code, 7 runs (64 atoms): 137 to 3,450 s each on 8 vCPUs (AMD EPYC, Intel Xeon).", "HSE06 band edges of the host in our DFT code, 2 runs (16 atoms): 35 to 50 s each on 16 vCPUs (AMD EPYC, Intel Xeon).", "HSE06 relaxation of the host's own cell in our DFT code (16 atoms): 105 s on 8 vCPUs (Intel Xeon).", "DD-RSH-CAM single point, with a search for lower states, in our DFT code, 2 runs (64 atoms): 397 to 1,095 s each on 8 vCPUs (Intel Xeon).", "DD-RSH-CAM relaxation, with a search for lower states, in our DFT code, 7 runs (64 atoms): 552 to 14,517 s each on 8 vCPUs (AMD EPYC, Intel Xeon).", "DD-RSH-CAM band edges of the host in our DFT code, 2 runs (16 atoms): 53 to 81 s each on 16 vCPUs (AMD EPYC, Intel Xeon).", "DD-RSH-CAM relaxation of the host's own cell in our DFT code (16 atoms): 224 s on 8 vCPUs (Intel Xeon).", "HSE06 single point of a reference in our DFT code, 2 runs (1 to 2 atoms): 14 to 19 s each on 8 vCPUs (AMD EPYC).", "r²SCAN single point, with a search for lower states, in our DFT code, 3 runs (64 atoms): 57 to 185 s each on 8 vCPUs (AMD EPYC, Intel Xeon).", "r²SCAN single point of a reference in our DFT code, 2 runs (1 to 2 atoms): 3 to 4 s each on 8 vCPUs (AMD EPYC)."]}